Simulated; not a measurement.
{"formula": "TiSn", "space_group": "Pnma", "property": "optical response and colour of a metal", "method": {"name": "r²SCAN", "program": "dft", "known_error": "In our tests on 21 metals, its reflectance near 633 nm missed the measured one by 4 percentage points in the median, but by 19 to 28 in copper, TiN and AuAl₂, and in an earlier test by 38 in VN."}, "notes": ["The spectrum is that of independent particles, without local fields or spin–orbit coupling. The free electrons' damping isn't calculated, but taken as 0.1 eV. The transitions between bands are smeared by 0.1 eV, and their lifetimes, which would smooth peaks and dips, are left out.", "A reflectance is a flat surface's at normal incidence, and the colour is that of its mirror reflection in daylight. They and ε are means over polarisations. The film is free-standing and has that mean ε, and the sunlight is AM1.5G. The sphere is far smaller than the wavelength, and a value for a range is a mean over photon energy. The dip is the lowest clear local minimum from 390 to 750 nm, and its place is only rough.", "The lowest plasmon is taken as the first energy at which ε₁ rises through zero with an ε₂ under 2, or under 5 if that zero is sharp. The strongest peak of energy loss can lie far higher. Over 8 eV ε₁ often grazes zero, so the plasmon can be many eV wide, and another zero could have counted. Its energy hasn't been tested against measurement."], "values": {"unscreened_plasma_energy_of_free_electrons_eV": 1.8, "least_unscreened_plasma_energy_over_polarisations_eV": 1.68, "polarisation_of_plasmon_and_onset": "along b", "lowest_plasmon_eV": 15.77, "interband_onset_eV": null, "reflectance_percent": {"450 nm": 40, "550 nm": 41, "633 nm": 46, "650 nm": 48}, "permittivity_at_633_nm": {"ε1": 1.3, "ε2": 14}, "dip_in_reflectance": {"wavelength_nm": 410, "reflectance_percent": 40}, "interband_ε2": {"0.5 eV": 72, "0.75 eV": 42, "1 eV": 30, "1.25 eV": 27, "1.5 eV": 24, "2 eV": 14, "3 eV": 12, "5 eV": 14}, "colour_CIELAB": {"L*": 71, "a*": 3, "b*": 2, "C*": 4}, "sunlight_absorbed_by_an_opaque_piece_percent": 49, "daylight_through_a_10_nm_film_percent": 34, "width_of_hyperbolic_range_eV": 0.0, "absorption_of_a_small_sphere_in_water_um2_per_um3": {"400 to 700 nm": 15, "700 to 1350 nm": 5.8}, "mean_interband_ε2_from_800_to_2500_nm": 36}, "structure": {"cell": {"a": 7.087, "b": 4.177, "c": 5.453}, "sites": [["Ti", "4c", 0.1877, 0.25, 0.1515], ["Sn", "4c", 0.0482, 0.25, 0.6795]], "relaxed_in": "r²SCAN", "starting_structure": "a guess, made by putting other elements into a structure that a learned potential had relaxed, and scaling its cell"}, "ground_state": {"method": "r²SCAN", "program": "dft", "energy_above_hull_meV_per_atom": 181, "magnetic_order": "none"}, "notes_on_the_results": {"notes": ["The free electrons' plasma energy is 1.80 eV (1.7 along a, 1.9 along b and 1.8 along c). The plasmon is given for light polarised along b, where the crystal conducts best. That polarisation's ε₁ first rises through zero at 0.85 eV, but with an ε₂ of 33 that is too damped to count as a plasmon. The lowest zero that is sharp, or has little loss, is the plasmon at 15.77 eV.", "Up to 8 eV, the mean ε₂ of the transitions between bands has a local peak of 16 at 4.3 eV. For light polarised along b, the ε₂ of the transitions between bands is already over 1 at 0.3 eV, the lowest energy that is looked at, so no onset is given. A clear window, in which it stays under 1 just above the plasmon, is looked for only where the plasmon lies under 5 eV.", "At 633 nm, depending on the polarisation, it reflects 48% along a, 49% along b and 42% along c, a contrast of 7 points.", "The absorption of a small sphere of it in water has no strong, clear peak between 0.5 and 5 eV, but rises to 34 μm² per μm³ by 5 eV. The sphere's plasmon needs ε₁ near −3.5 and a small ε₂.", "From 1.18 eV to 1.92 eV, ε₁ is negative for one polarisation and positive for another, and that is the widest of several such stretches. But to count as hyperbolic it has to be larger in size than ε₂ in both, and no such range is 0.05 eV wide. Within that stretch it comes nearest at 1.56 eV, where ε is 2.4 + 21i along a, −0.68 + 27i along b and −2.3 + 20i along c."]}, "run_times": {"this_property": ["r²SCAN single point with independent-particle optics (8 atoms, 336 k-points, 84-point k-mesh for the optics, 120 bands, k·p interpolation between the k-points): 61 s on 4 vCPUs (AMD EPYC)."]}}